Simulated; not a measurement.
{"formula": "K2Ni(SO4)2·6H2O", "space_group": "P2_1/c", "property": "surface energy and band edges", "of": {"face": "(0 0 1)", "termination": "H, with half a plane of H at 0.15 Å, OH at 0.44 Å, 2 O at 0.87 Å, KH at 1.13 Å and SO2H at 1.50 Å beneath it as cut"}, "method": {"name": "r²SCAN+U (U = 2.4 eV on Ni) on a slab, with HSE06 for the band edges that are marked so", "program": "dft", "known_error": "Magnets with a gap are untested, and on ten faces of other crystals ionisation energies were on average 0.8 eV too low in r²SCAN and 0.4 eV off in HSE06, and up to 1.7 and 1.1 too low. No slab in those tests had a U."}, "notes": ["The slab was started in the crystal's magnetic order, and no other was tried at the face.", "The band edges are the crystal's own, and leave out the face's states in the gap.", "The moments are sizes, for each element's outermost atoms, however deep those lie. Each is within a sphere whose radius is about 0.4 of its atom's shortest bond, so a change in that bond at the face changes the value by that alone.", "The cut isn't flat, but goes round some atoms.", "The cut breaks 5.4 K–O (2.85 to 2.93 Å) bonds per nm², besides 10.8 H···O (1.67 to 1.82 Å) hydrogen bonds, for the two new faces together.", "With a U, the d or f electrons at a face may have several states, and no other was sought.", "The slab is bare and stoichiometric. A learned potential (PET-OMat) chose its cut and starting positions, from which r²SCAN+U relaxed it, with its middle held. A reconstruction may have been missed.", "The remaining notes are on the crystal's structure and ground state.", "In our tests on oxides of divalent Mn or Ni, the gap in r²SCAN with a U was mostly too narrow, by up to 1.8 eV.", "r²SCAN+U can choose the wrong magnetic order, or give one to a crystal that really has none."], "caution": "Some of these results are doubtful; see the notes after them.", "values": {"surface_energy_J_per_m2": 0.38, "ionisation_energy_eV": 6.57, "electron_affinity_eV": 1.63, "ionisation_energy_hse06_eV": 7.4, "electron_affinity_hse06_eV": 1.1, "gap_at_face_eV": 3.83, "filled_surface_states_above_valence_top_eV": 0.72, "empty_surface_states_below_conduction_bottom_eV": 0.4, "tensile_surface_stress_averaged_over_directions_N_per_m": 0.1, "outer_atoms_move_out_from_slab_middle_A": {"H": 0.01}, "moment_within_spheres_of_topmost_atoms_μB": {"Ni": 1.73}, "their_moment_within_spheres_in_the_crystal_μB": {"Ni": 1.73}}, "structure": {"cell": {"a": 6.13, "b": 12.103, "c": 8.922, "beta": 104.7}, "sites": [["K", "4e", 0.3448, 0.157, 0.6357], ["Ni", "2a", 0, 0, 0], ["H", "4e", 0.0012, 0.6893, 0.6398], ["H", "4e", 0.0728, 0.5992, 0.7691], ["H", "4e", 0.0886, 0.123, 0.2518], ["H", "4e", 0.3182, 0.0863, 0.2174], ["H", "4e", 0.3407, 0.5572, 0.4012], ["H", "4e", 0.3293, 0.6448, 0.5279], ["S", "4e", 0.2768, 0.633, 0.0874], ["O", "4e", 0.0351, 0.1144, 0.8317], ["O", "4e", 0.0536, 0.6713, 0.1047], ["O", "4e", 0.1645, 0.1118, 0.1687], ["O", "4e", 0.2497, 0.5714, 0.9411], ["O", "4e", 0.3016, 0.5664, 0.5005], ["O", "4e", 0.3845, 0.5593, 0.2185], ["O", "4e", 0.4268, 0.7298, 0.0895]], "relaxed_in": "r²SCAN+U (U = 2.4 eV on Ni)", "starting_structure": "a measured one from the Crystallography Open Database", "slab": {"atoms": 186, "thickness_A": 25.9, "surface_cell": {"a": 6.13, "b": 12.1, "gamma": 90.0}}}, "ground_state": {"method": "r²SCAN+U", "program": "dft", "energy_above_hull_meV_per_atom": 0, "magnetic_order": "ferromagnetic", "kind_of_order_is_decided_in_this_method": false}, "notes_on_the_results": {"notes": ["Relaxing moves H atoms by up to 1.4 Å, so the values are of a face that has rearranged, and may no longer end as it was cut.", "The remaining notes are on the crystal's structure and ground state.", "The magnetic order is undecided, since the lowest states are too close to rank with confidence."]}, "run_times": {"this_property": ["The learned potential PET-OMat, first guess at the structure, which DFT may not use (62 atoms): 11 s on 4 vCPUs (Intel Xeon).", "The learned potential PET-OMat, screening and relaxations of candidate slabs, 5 runs: from 9 s (at most 96 atoms) to 32 min (at most 200 atoms, 13 faces) on 16 vCPUs (AMD EPYC), summing to 43 min.", "r²SCAN+U relaxation in a fixed cell, 6 runs (spin-polarised, cell with vacuum): from 55 s (62 atoms, 6 k-points, 11 steps) to 26 min (310 atoms, 4 k-points, 7 steps) on 16 vCPUs, summing to 52 min.", "r²SCAN+U single point, 12 runs (spin-polarised): from 11 s (62 atoms, 4 k-points, cell with vacuum) to 7.0 min (186 atoms, 4 k-points, cell with vacuum) on 16 vCPUs, summing to 18 min.", "r²SCAN+U single point with band energies, 5 runs (spin-polarised): from 10 s (62 atoms, 12 k-points, bands at 1 k-point) to 17 min (310 atoms, 4 k-points, bands at 12 k-points, cell with vacuum) on 16 vCPUs, summing to 30 min.", "HSE06 single point with band energies (62 atoms, 12 k-points, bands at 2 k-points, spin-polarised): 34 s on 32 vCPUs (AMD EPYC).", "HSE06 single point, 3 runs (spin-polarised, cell with vacuum): from 55 s (62 atoms, 4 k-points) to 2.0 min (186 atoms, 1 k-point) on 16 vCPUs (AMD EPYC), summing to 4.5 min.", "Together these used 40 vCPU-hours.", "These runs were for 3 cuts of its faces together."]}}